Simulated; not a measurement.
{"formula": "Sc6O", "space_group": "P-31m", "property": "surface energy and work function", "of": {"face": "(2 -1 -1 1)", "termination": "3 Sc, with O at 0.21 Å beneath it as cut"}, "method": {"name": "r²SCAN on a slab", "program": "dft", "known_error": "In our r²SCAN tests on four faces of Fe and Ni, work functions were 0.25 to 1.0 eV too low, and Fe's mean surface energy matched measurement; other magnets' are untested."}, "notes": ["The slab was started in the crystal's magnetic order, and no other was tried at the face.", "The surface stress is rough: in our test on one face of a metal, it went from 0.8 to 1.9 N/m with the mesh and the thickness.", "The cut breaks 35.8 Sc–Sc (3.16 to 3.32 Å) and 3.4 Sc–O (2.25 Å) bonds per nm², for the two new faces together.", "The slab is bare and stoichiometric. A learned potential (PET-OMat) chose its cut and starting positions, from which r²SCAN relaxed it. A reconstruction may have been missed, and no other thickness was tried.", "The remaining notes are on the crystal's structure and ground state.", "r²SCAN can give a metal moments that are too large, or that the real one lacks, and can choose the wrong order."], "values": {"surface_energy_J_per_m2": 1.22, "work_function_eV": 3.26, "tensile_surface_stress_averaged_over_directions_N_per_m": 0.8, "outer_atoms_move_out_from_slab_middle_A": {"Sc": -0.11}}, "structure": {"cell": {"a": 5.653, "c": 5.287}, "sites": [["Sc", "6k", 0.3229, 0, 0.2492], ["O", "1a", 0, 0, 0]], "relaxed_in": "r²SCAN", "starting_structure": "a calculated one, made by putting other elements into a structure from the Materials Project or the Crystallography Open Database and relaxing it with the learned potential PET-OMat", "slab": {"atoms": 70, "thickness_A": 12.5, "surface_cell": {"a": 9.79, "b": 11.99, "gamma": 90.0}}}, "ground_state": {"method": "r²SCAN", "program": "dft", "energy_above_hull_meV_per_atom": 17, "magnetic_order": "antiferromagnetic"}, "run_times": {"this_property": ["The learned potential PET-OMat, first guess at the structure, which DFT may not use (14 atoms): 9 s on 4 vCPUs (AMD EPYC).", "The learned potential PET-OMat, screening and relaxations of candidate slabs, 4 runs: from 39 s (at most 96 atoms, 1 face) to 3.1 min (at most 96 atoms, 12 faces) on 16 vCPUs (AMD EPYC), summing to 7.6 min.", "r²SCAN relaxation in a fixed cell, 4 runs (spin-polarised, cell with vacuum): from 36 s (14 atoms, 49 k-points, 5 steps) to 5.7 min (70 atoms, 16 k-points, 5 steps) on 16 vCPUs (AMD EPYC), summing to 13 min.", "r²SCAN single point, 8 runs (spin-polarised): from 23 s (14 atoms, 100 k-points, cell with vacuum) to 5.5 min (70 atoms, 30 k-points, cell with vacuum) on 16 vCPUs (AMD EPYC), summing to 21 min.", "Together these used 11 vCPU-hours.", "These runs were for 4 cuts of its faces together."]}}